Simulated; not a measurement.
{"formula": "SnMo(PO4)2", "space_group": "C2/m", "property": "orbital make-up of the electronic states", "method": {"name": "r²SCAN+U (U = 2.7 eV on Mo), with Löwdin's projections of the states", "program": "our DFT code", "known_error": "In our tests on eleven compounds of Cr to Ni, VASP's U, which acts on other orbitals than our DFT code's, gave the d states 1 to 9 points more of the valence edge, in one made the lowest empty state another band's, and moved the d states' centre up by up to 0.4 eV and the anion's p down by up to 0.6 in the five where those were compared, while another choice of orbitals often changes a share by 10 to 60% of itself."}, "notes": ["Our DFT code projects the states on free atoms' orbitals, made orthogonal by Löwdin's method, and our own script averages over energy, so counts and shares are approximate.", "A shell's centre is the mean energy of the middle 80% of its filled states, over all its element's atoms, and its marks are the means around their 10% and 90% points. Its count includes its share of the bonds, so a formally empty shell has one too.", "What a shell has below the lowest energy that is counted, as in the 2s bands of N, O and F, is left out, so its count can be short.", "Energies are from the valence-band top, and states are counted down to −12 eV, or −17 for Sn 5s. A shell may have gaps between its marks, so its centre is a mean and needn't be a level. Weight in a distant band can pull a mark far out, and the centre too.", "The U lowers the filled states of the shell that it acts on and raises the empty ones, so these figures depend on its size.", "The shares of the highest filled and the lowest empty state are means over any states that are degenerate with them. Those within 0.3 eV can differ, since a flatter band nearby can outweigh that state.", "The rest of the states lies in shells that aren't named, such as most elements' outer s, or in no orbital, as between the atoms. Most metals' empty p shells aren't projected on, so their neighbours' counts and shares take in part of that weight.", "These states are calculated without spin–orbit coupling, which would split Sn 5p.", "The remaining notes are on the crystal's structure and ground state.", "The gap in r²SCAN+U may be too narrow, but a U on Mo or W can also open a gap in a crystal that is really a metal.", "r²SCAN+U can choose the wrong magnetic order, or give one to a crystal that really has none."], "caution": "The crystal's structure or ground state is in some doubt; see the notes after the results.", "values": {"filled_shells": {"Sn 5s": {"electrons_per_atom": 1.9, "centre_eV": -3.73, "lower_mark_eV": -7.4, "upper_mark_eV": -0.5}, "Sn 5p": {"electrons_per_atom": 0.8, "centre_eV": -4.55, "lower_mark_eV": -7.3, "upper_mark_eV": -2.3}, "Mo 4d": {"electrons_per_atom": 3.7, "centre_eV": -3.97, "lower_mark_eV": -8.2, "upper_mark_eV": -0.3}, "P 3p": {"electrons_per_atom": 1.0, "centre_eV": -6.23, "lower_mark_eV": -7.7, "upper_mark_eV": -3.2}, "O 2p": {"electrons_per_atom": 5.0, "centre_eV": -4.09, "lower_mark_eV": -7.6, "upper_mark_eV": -1.6}}, "shares_within_0.3_eV_of_the_valence_band_top_percent": {"O 2p": 47, "Mo 4d": 38, "Sn 5s": 9, "P 3p": 1, "Sn 5p": 1, "the rest": 4}, "shares_within_0.3_eV_of_the_conduction_band_bottom_percent": {"Mo 4d": 70, "O 2p": 25, "P 3p": 2, "the rest": 3}, "shares_of_the_highest_filled_state_percent": {"O 2p": 51, "Mo 4d": 36, "Sn 5s": 8, "Sn 5p": 1, "the rest": 3}, "shares_of_the_lowest_empty_state_percent": {"Mo 4d": 73, "O 2p": 21, "P 3p": 3, "the rest": 4}}, "structure": {"cell": {"a": 8.051, "b": 5.332, "c": 7.435, "beta": 92.46}, "sites": [["Sn", "2a", 0, 0, 0], ["Mo", "2c", 0, 0, 0.5], ["P", "4i", 0.3646, 0, 0.7215], ["O", "4i", 0.2396, 0, 0.5574], ["O", "4i", 0.2905, 0, 0.9039], ["O", "8j", 0.0264, 0.2616, 0.2984]], "relaxed_in": "r²SCAN+U (U = 2.7 eV on Mo)", "starting_structure": "a calculated one from the Alexandria database"}, "ground_state": {"method": "r²SCAN+U", "program": "our DFT code", "energy_above_hull_meV_per_atom": 92, "magnetic_order": "antiferromagnetic"}, "notes_on_the_results": {"notes": ["The remaining notes are on the crystal's structure and ground state.", "The electrons with a U may settle in several states, and this is the lowest that a search found in this cell."]}, "run_times": {"this_property": ["Our DFT code, r²SCAN+U single point with density of states (24 atoms, 96 k-points, 768-point k-mesh for the density of states, spin-polarised): 94 s on 16 vCPUs (AMD EPYC)."]}}